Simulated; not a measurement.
{"formula": "CaIn2O4", "space_group": "Fd-3m", "property": "orbital make-up of the electronic states", "method": {"name": "r²SCAN, with Löwdin's projections of the states", "program": "our DFT code", "known_error": "In our tests on 61 crystals, our DFT code and VASP agreed within 0.05 eV on a centre and 1 point on a share nine times in ten, but another choice of orbitals often changes a share by 10 to 60% of itself, and typically moves a centre by 0.1 eV, or by 0.3 for an early metal's d and 0.7 for a metal's p."}, "notes": ["Our DFT code projects the states on free atoms' orbitals, made orthogonal by Löwdin's method, and our own script averages over energy, so counts and shares are approximate.", "A shell's centre is the mean energy of the middle 80% of its filled states, over all its element's atoms, and its marks are the means around their 10% and 90% points. Its count includes its share of the bonds, so a formally empty shell has one too.", "What a shell has below the lowest energy that is counted, as in the 2s bands of N, O and F, is left out, so its count can be short.", "Energies are from the valence-band top, and states are counted down to −12 eV, or −17 for In 5s. A shell may have gaps between its marks, so its centre is a mean and needn't be a level. Weight in a distant band can pull a mark far out, and the centre too.", "The shares of the highest filled and the lowest empty state are means over any states that are degenerate with them. Those within 0.3 eV can differ, since a flatter band nearby can outweigh that state.", "The empty d shell of Ca is projected on for the shares, and not for the counts.", "The d shell of Ca is wide enough to take in part of the neighbours' states, so its weight in the filled states can be too high.", "These states are calculated without spin–orbit coupling, which would split In 5p.", "The remaining notes are on the crystal's structure and ground state.", "The gap in r²SCAN is typically 20 to 30% too narrow, by our tests."], "caution": "Some of these results are doubtful; see the notes after them.", "structure": {"origin_choice": 2, "cell": {"a": 9.28}, "sites": [["Ca", "8a", 0.125, 0.125, 0.125], ["In", "16d", 0.5, 0.5, 0.5], ["O", "32e", 0.264, 0.264, 0.264]], "relaxed_in": "r²SCAN", "starting_structure": "a calculated one from the Materials Project"}, "values": {"filled_shells": {"In 5s": {"electrons_per_atom": 0.6, "centre_eV": -4.12, "lower_mark_eV": -4.4, "upper_mark_eV": -3.4}, "In 5p": {"electrons_per_atom": 0.7, "centre_eV": -2.41, "lower_mark_eV": -3.6, "upper_mark_eV": -1.1}, "O 2p": {"electrons_per_atom": 5.1, "centre_eV": -1.51, "lower_mark_eV": -3.8, "upper_mark_eV": -0.2}}, "shares_within_0.3_eV_of_the_valence_band_top_percent": {"O 2p": 94, "Ca 3d": 1, "the rest": 4}, "shares_within_0.3_eV_of_the_conduction_band_bottom_percent": {"In 5s": 27, "O 2p": 10, "In 5p": 1, "the rest": 61}, "shares_of_the_highest_filled_state_percent": {"O 2p": 96, "the rest": 4}, "shares_of_the_lowest_empty_state_percent": {"In 5s": 27, "O 2p": 7, "the rest": 66}}, "ground_state": {"method": "r²SCAN", "program": "our DFT code", "energy_above_hull_meV_per_atom": 16, "magnetic_order": "none"}, "notes_on_the_results": {"notes": ["The rest of the states lies in shells that aren't named, such as most elements' outer s, or in no orbital, as between the atoms. At the conduction-band bottom it is so large that the named shells are a poor description. Most metals' empty p shells aren't projected on, so their neighbours' counts and shares take in part of that weight.", "The remaining notes are on the crystal's structure and ground state.", "The crystal lies 16 meV per atom above another structure of this formula, one built by analogy with a form of SrIn₂O₄, in space group Pnma."]}, "run_times": {"this_property": ["Our DFT code, r²SCAN single point with density of states, 2 runs (14 atoms, 5×5×5 k-mesh, 11×11×11 k-mesh for the density of states): 6 to 8 s each on 16 vCPUs (AMD EPYC).", "Of these, the runs added for the analysis of the shells (methods run: r²SCAN) used 2.1 vCPU-minutes.", "Of these, the runs added for the analysis of the band edges (methods run: r²SCAN) used 96 vCPU-seconds.", "A calculation may also rest on runs that weren't added for it."]}}